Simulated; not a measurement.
{"formula": "Ba2TaNb4O9", "space_group": "P4/mmm", "property": "optical response and colour of a metal", "method": {"name": "r²SCAN", "program": "dft", "known_error": "In our tests on 21 metals, its reflectance near 633 nm missed the measured one by 4 percentage points in the median, but by 19 to 28 in copper, TiN and AuAl₂, and in an earlier test by 38 in VN."}, "notes": ["The spectrum is that of independent particles, without local fields or spin–orbit coupling. The free electrons' damping isn't calculated, but taken as 0.1 eV. The transitions between bands are smeared by 0.1 eV, and their lifetimes, which would smooth peaks and dips, are left out.", "A reflectance is a flat surface's at normal incidence, and the colour is that of its mirror reflection in daylight. They and ε are means over polarisations. The film is free-standing and has that mean ε, and the sunlight is AM1.5G. The sphere is far smaller than the wavelength, and a value for a range is a mean over photon energy. The dip is the lowest clear local minimum from 390 to 750 nm, and its place is only rough.", "Correlation, which makes the electrons of a narrow d band heavier, is left out, so the real plasma energies are probably lower.", "The lowest plasmon is taken as the first energy at which ε₁ rises through zero with an ε₂ under 2, or under 5 if that zero is sharp. The strongest peak of energy loss can lie far higher. Over 8 eV ε₁ often grazes zero, so the plasmon can be many eV wide, and another zero could have counted. Its energy hasn't been tested against measurement."], "values": {"unscreened_plasma_energy_of_free_electrons_eV": 3.05, "least_unscreened_plasma_energy_over_polarisations_eV": 0.85, "polarisation_of_plasmon_and_onset": "across c", "lowest_plasmon_eV": 13.49, "interband_onset_eV": 0.69, "reflectance_percent": {"450 nm": 23, "550 nm": 37, "633 nm": 31, "650 nm": 31}, "permittivity_at_633_nm": {"ε1": 4.1, "ε2": 7.7}, "dip_in_reflectance": {"wavelength_nm": 480, "reflectance_percent": 21}, "interband_ε2": {"0.5 eV": 0.96, "0.75 eV": 2.8, "1 eV": 6.0, "1.25 eV": 13, "1.5 eV": 13, "2 eV": 8.2, "3 eV": 7.0, "5 eV": 3.9}, "colour_CIELAB": {"L*": 65, "a*": -6, "b*": 17, "C*": 18}, "sunlight_absorbed_by_an_opaque_piece_percent": 62, "daylight_through_a_10_nm_film_percent": 51, "width_of_hyperbolic_range_eV": 0.51, "absorption_of_a_small_sphere_in_water_um2_per_um3": {"400 to 700 nm": 19, "700 to 1350 nm": 8.3}, "mean_interband_ε2_from_800_to_2500_nm": 7.5}, "structure": {"cell": {"a": 4.176, "c": 12.268}, "sites": [["Ba", "2g", 0, 0, 0.172], ["Ta", "1c", 0.5, 0.5, 0], ["Nb", "2e", 0, 0.5, 0.5], ["Nb", "2h", 0.5, 0.5, 0.3381], ["O", "1b", 0, 0, 0.5], ["O", "2f", 0, 0.5, 0], ["O", "2h", 0.5, 0.5, 0.1593], ["O", "4i", 0, 0.5, 0.3274]], "relaxed_in": "r²SCAN", "starting_structure": "a calculated one, made by putting other elements into a structure from the Materials Project or the Crystallography Open Database and relaxing it with the learned potential PET-OMat"}, "ground_state": {"method": "r²SCAN", "program": "dft", "energy_above_hull_meV_per_atom": 0, "magnetic_order": "none"}, "notes_on_the_results": {"notes": ["The free electrons' plasma energy is 3.05 eV (3.7 across c and 0.9 along c). The plasmon is given for light polarised across c, where the crystal conducts best. That polarisation's ε₁ first rises through zero at 0.90 eV, but with an ε₂ of 4.7 that is too damped to count as a plasmon. With such a loss a zero counts only if its width is under a fifth of its energy, and this one's width is 0.20 eV, which depends on the assumed damping. The lowest zero that is sharp, or has little loss, is the plasmon at 13.49 eV.", "Up to 8 eV, the mean ε₂ of the transitions between bands has local peaks of 13 at 1.4 eV, 7.8 at 3.1 eV, 4.9 at 4.5 eV and 7.4 at 5.9 eV. For light polarised across c, the ε₂ of the transitions between bands first reaches 1 at 0.69 eV. A clear window, in which it stays under 1 just above the plasmon, is looked for only where the plasmon lies under 5 eV.", "At 633 nm, depending on the polarisation, it reflects 34% across c and 25% along c, a contrast of 9 points.", "Between 0.5 and 5 eV, a small sphere of it in water absorbs with its most prominent peak at 3.44 eV, where its cross-section for each volume is 36 μm² per μm³ and ε is 0.49 + 5.0i for the polarisation that absorbs most. The sphere's plasmon needs ε₁ near −3.5 and a small ε₂.", "From 0.3 eV, the lowest energy that is looked at, to 0.81 eV the crystal is hyperbolic: ε₁ is negative for one polarisation and positive for another, and in both larger in size than ε₂. The loss matters least at 0.52 eV, where ε is −35 + 9.5i across c and 19 + 3.8i along c. Its upper end is set by the negative ε₁, and just beyond it ε is −4.1 + 4.4i across c."]}, "run_times": {"this_property": ["r²SCAN single point with independent-particle optics (16 atoms, 288 k-points, 102 empty bands, k·p interpolation between the k-points): 49 min on 4 vCPUs (AMD EPYC)."]}}